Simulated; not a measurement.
{"step": "HfF4* → HfF3* + F*", "face": "HfSi(210)", "about": "Part of a network of reactions for the thermal atomic layer deposition of HfSi on itself. The slab was cut from the crystal at rev-vdW-DF2's lattice (a = 6.878, b = 3.778, c = 5.234 Å), and is 6.0 Å thick, with its lowest 42% of atoms held and Si outermost. In rev-vdW-DF2 it had the lowest surface energy of 39 endings of 9 low-index faces that aren't polar, each in its smallest cell, at chemical potentials midway between those of the film's equilibria with its two neighbouring solids. In rev-vdW-DF2's tests of this slab with Cl, CO and an adatom, a finer k-mesh than the energies' moved an energy of adsorption by up to 0.004 eV (0.2%), a wider cell (where the site was the same) by 0.009 eV (0.5%), and more held layers by 0.07 eV (4.1%), where the percentages are of those energies' mean size.", "method": "Plane-wave PAW DFT in our DFT code. rev-vdW-DF2 made the structures and vibrations, from starts that learned potentials proposed, and r²SCAN+rVV10, optB88-vdW and RPBE are single points on those structures. optB88-vdW is close kin to rev-vdW-DF2, so their agreement shows little, and RPBE has no dispersion, so it binds large fragments too weakly. A star marks what is adsorbed. Each fragment is alone in its cell on a clean face, where a film that grows is crowded and rough. Energies are electronic, with no zero-point energy unless they say so. The slab is Hf24Si24, with its lowest 20 atoms held, in a cell of 1.07 nm² by 22.5 Å, with a dipole correction. Its k-mesh is 2×2 shifted for structures and 3×3 for energies, which are extrapolated from a Gaussian smearing of 0.2 eV. Each energy had a search for lower electronic states. rev-vdW-DF2's also tested for a magnet, and the other methods have spin only where it found one. Wavenumbers are with the slab held still, so by the reduced mass the stretch of a bond to one of its atoms is too low, by up to about half where that atom is much the lighter. Reactants and products are each at their lowest found, and apart, from runs that aren't among those timed here. For a metal complex that any cycle doses, a whole silane, H2, O2, O3 and N2O, that is only among the forms in which it lands from the gas. Free molecules and solids were relaxed in rev-vdW-DF2 too, in cells and meshes of their own, and each method has one cutoff for them and the slab. Atoms count as bonded within 1.22 times the sum of their covalent radii plus 0.1 Å, and hollows of different stacking aren't told apart.", "search": "The learned potential PET-MAD began 18 scans and 40 guesses with the bonds half made, and refined the lowest, which it also tried at 24 other places. Another learned potential climbed from 32 copies of the lowest tops. DFT tried 2 of the lowest paths, and a lower one may exist. Moves between sites and conformers are taken to be faster than the step. One calculator jumped between all these structures, which is the likely cause of any warning on its trajectory's energy.", "known_errors": ["Against 15 barriers of small molecules on Ru, Rh, Ir and NiAl, derived from measurements (three are those of functionals that match molecular beams, one of them RPBE), the mean absolute error was 0.41 eV (46% of the mean size) in rev-vdW-DF2, 0.50 (55%) in r²SCAN+rVV10, 0.35 (39%) in optB88-vdW and 0.16 (18%) in RPBE. On average rev-vdW-DF2 put the 7 from the gas 0.56 eV (77%) too low, the 5 splittings on the surface 0.29 eV (31%) too low and the 3 recombinations 0.28 eV (22%) too high. In rev-vdW-DF2, 29 differences between them of over 0.2 eV (0.87 on average) were 58% off, and 86% had the right sign. So rev-vdW-DF2 missed our pass mark (0.2 eV and 25%, with differences under 50% off and 85% right in sign). RPBE met it. Trends between faces are barely tested. No measured case had a halogen, a precursor or a large ligand, or was on Mo or a silicide.", "In all 26 whole reactions that were checked against tabulated enthalpies (of metal halides, carbonyls and RuO₄), all four methods put the way from the gaseous precursor to the film too far uphill, by a mean 1.6 to 1.9 eV a molecule (47% to 57% of the mean size). Their spread doesn't show this error, and how it's shared among the steps is unknown.", "A random 162 steps were searched again on PET-MAD alone, about three times as hard and from another seed. In rev-vdW-DF2 its top was over 0.1 eV lower (about 14% of a typical barrier) in 24, and that much higher in 11. Only 10 of the lower ones were converged saddles that lead to the products, and those were at most 0.5 eV lower.", "As a test of the program alone, VASP made r²SCAN+rVV10 single points on the same structures for 1099 steps of smaller fragments without spin. Its barriers differed from our DFT code's by a mean 0.004 eV (0.6% of their mean size), and by at most 0.03."], "outcome": "The top is a saddle that was converged on DFT's forces, with a negative curvature along its mode. DFT relaxations from its two sides gave the structures before and after it. Those could stop at 0.05 eV/Å, so either may be a shelf and no true minimum.", "top_above_the_reactants_eV": {"rev-vdW-DF2": 0.82, "r²SCAN+rVV10": 0.93, "optB88-vdW": 0.82, "RPBE": 0.47, "range": "0.46 eV, 61% of their mean size (0.11 eV without RPBE)"}, "top_above_the_free_molecule_eV": {"rev-vdW-DF2": -1.45, "r²SCAN+rVV10": -1.77, "optB88-vdW": -1.53, "RPBE": -0.59, "range": "1.18 eV, 88% of their mean size (0.32 eV without RPBE)", "signs": "agree"}, "reaction_energy_eV": {"rev-vdW-DF2": 0.42, "r²SCAN+rVV10": 0.54, "optB88-vdW": 0.43, "RPBE": 0.16, "range": "0.38 eV, 98% of their mean size (0.12 eV without RPBE)", "signs": "agree"}, "rates": {"about": "By transition-state theory, at kT/h over the highest in free energy of the top and the two sides, with no tunnelling, diffusion or count of equivalent paths. Where two fragments meet, a constant is per site, and is to be multiplied by both coverages. The adsorbate's atoms vibrate harmonically on a rigid slab, with imaginary modes and those under 50 cm⁻¹ raised to that, which understates the entropy of what is loosely bound.", "°C": [200, 300, 400], "forward": {"rev-vdW-DF2_zero_point_change_to_the_top_eV": -0.01, "rev-vdW-DF2_prefactor_over_the_top_at_300_°C_per_s": "2.3e+13", "log10_rate_constant_per_s": {"rev-vdW-DF2": [4.8, 6.3, 7.4], "r²SCAN+rVV10": [3.5, 5.3, 6.5], "optB88-vdW": [4.7, 6.3, 7.3], "RPBE": [8.5, 9.3, 10.0], "range": [5.0, 4.0, 3.5], "range_without_RPBE": [1.3, 1.0, 0.9]}}, "backward": {"rev-vdW-DF2_zero_point_change_to_the_top_eV": 0.0, "rev-vdW-DF2_prefactor_over_the_top_at_300_°C_per_s": "3.5e+12", "log10_rate_constant_per_s": {"rev-vdW-DF2": [8.3, 9.1, 9.6], "r²SCAN+rVV10": [8.4, 9.1, 9.6], "optB88-vdW": [8.3, 9.1, 9.6], "RPBE": [9.2, 9.8, 10.2], "range": [0.9, 0.7, 0.6], "range_without_RPBE": [0.1, 0.0, 0.0]}}, "from_the_gas": {"about": "Of an ideal gas that is trapped at every collision, and then either leaves or takes this step, on 15 sites a nm².", "collisions_per_site_and_s_at_10_Pa": [5100.0, 4600.0, 4200.0], "log10_chance_per_collision": {"rev-vdW-DF2": [0.0, 0.0, 0.0], "r²SCAN+rVV10": [0.0, 0.0, 0.0], "optB88-vdW": [0.0, 0.0, 0.0], "RPBE": [0.0, -0.1, -0.2], "range": [0.0, 0.1, 0.2], "range_without_RPBE": [0.0, 0.0, 0.0]}}}, "in_rev-vdW-DF2": {"apart": {"HfF4*": "Hf to 3 Hf and 2 Si; F to 1 Hf (×3)", "HfF3*": "Hf to 3 Hf and 2 Si; F to 1 Hf (×2)", "F*": "F to 1 Hf"}, "along_the_path": {"before": {"eV_against_the_top_on_the_structures_mesh": -0.81, "parting_Hf1–F2_Å": 2.08, "bonded": "Hf to 3 Hf and 2 Si; F to 1 Hf (×3)"}, "top": {"eV_against_the_top_on_the_structures_mesh": 0.0, "parting_Hf1–F2_Å": 3.46, "bonded": "Hf to 3 Hf and 2 Si; F to 1 Hf (×2)"}, "after": {"eV_against_the_top_on_the_structures_mesh": 0.0, "parting_Hf1–F2_Å": 3.63, "bonded": "Hf to 3 Hf and 2 Si; F to 1 Hf (×2)"}}, "at_the_top": {"bonds_to_the_slab_Å": {"Hf1–Si(s)": [2.76, 2.84], "Hf1–Hf(s)": [3.32, 3.55, 3.7], "F2–Hf(s)": [1.92], "F5–Hf(s)": [2.17]}, "own_bonds_Å": {"Hf1–F3": 1.9, "Hf1–F4": 1.9, "Hf1–F5": 2.03}, "bader_charge_e": -0.5, "bader_charges_e": {"Hf1": 2.3, "F2": -0.69, "F3": -0.67, "F4": -0.68, "F5": -0.75}, "work_function_eV": {"clean": 4.4, "with_it": 5.11}, "d_band_centre_of_the_bonded_atoms_when_clean_eV": 1.4, "largest_move_of_a_slab_atom_Å": 0.33, "wavenumbers_cm-1": "13i 51 67 74 95 108 122 157 168 186 336 444 553 621 628", "structure_Å": "Hf1 0.00 0.00 1.85; F2 2.34 -2.55 1.77; F3 1.68 -0.06 2.73; F4 -1.44 -0.41 3.02; F5 -0.12 2.03 1.81; Si(s) 0.48 -0.01 -0.87; Hf(s) -2.25 0.01 -0.90; Hf(s) -0.13 2.52 -0.31; Hf(s) 2.27 -2.16 -0.12; Si(s) -0.54 -2.12 0.04"}}, "run_times": ["a search for a fragment's poses with the learned potential PET-MAD (53 atoms): 511 s on 16 vCPUs (AMD EPYC).", "a search for a step's saddles with the learned potential PET-MAD (53 atoms): 450 s on 16 vCPUs (AMD EPYC).", "rev-vdW-DF2 search for a saddle and its ends in our DFT code, with the learned potential PET-MAD choosing the steps, 2 runs (53 atoms): 258 to 505 s each on 16 vCPUs (AMD EPYC, Intel Xeon).", "rev-vdW-DF2 relaxation of a slab in our DFT code (48 atoms): 69 s on 16 vCPUs (Intel Xeon).", "rev-vdW-DF2 single point on a slab in our DFT code, with a search for lower electronic states, 3 runs (48 to 53 atoms): 25 to 386 s each on 16 vCPUs (Intel Xeon).", "r²SCAN+rVV10 single point on a slab in our DFT code, with a search for lower electronic states, 2 runs (48 to 53 atoms): 90 to 376 s each on 16 vCPUs (AMD EPYC, Intel Xeon).", "optB88-vdW single point on a slab in our DFT code, with a search for lower electronic states, 2 runs (48 to 53 atoms): 42 to 50 s each on 16 vCPUs (AMD EPYC).", "RPBE single point on a slab in our DFT code, with a search for lower electronic states, 2 runs (48 to 53 atoms): 24 to 25 s each on 16 vCPUs (AMD EPYC).", "searches for saddles and their ends with a learned potential, and not DFT (53 atoms): 7 s on one shared H100.", "rev-vdW-DF2 force constants of an adsorbate by finite differences in our DFT code (53 atoms): 292 s on 16 vCPUs (AMD EPYC)."]}